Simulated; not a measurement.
{"conductor": "PtAl (B20)", "space_group": "P2_13 (198)", "shape": "a free-standing (100) film with both faces ending in Al and Pt that, as cut, lies 0.92 Å above the next layer, of Al and Pt", "atoms_in_the_bare_cut's_repeat": "Al40Pt40", "nominal_thickness_nm_at_r²SCAN's_lattice": 4.88, "series": ["The (100) films of PtAl (B20) with both faces ending in Al and Pt that, as cut, lies 0.92 Å above the next layer, of Al and Pt"], "about": "The ballistic conductance counts the channels that are open along the current, with the atoms at rest. It's the most that this perfect periodic structure could pass, with ideal contacts, and isn't a resistivity: a real line conducts far less once it's longer than a mean free path, and roughness can scatter its surface's states most.", "method": "Plane-wave PAW DFT in VASP, in r²SCAN, PBEsol and RPBE, at 450 eV, with the datasets Al and Pt, about 15 Å of vacuum and no dipole correction. The structure is r²SCAN's, and in PBEsol and RPBE it's scaled evenly to that method's own bulk volume, without being relaxed again. The self-consistent run, which gives the work function, has a Gaussian smearing of 0.06 eV, and k-points that span 60 Å or more. In its fixed potential we took the bands and their slopes at 144 k-points in r²SCAN. Our own script then continued each level linearly across its cell of that mesh, found the chemical potential at 300 K, and averaged the number of open channels over the electrons' energies. The bulk's values are calculated likewise, along the same direction. The nominal thickness is that of a layer that holds the conductor's atoms at the bulk's mean volume for an atom. The excess energy is at 0 K, over as much of the bulk crystal as its atoms make. 1 fΩ m² is 10⁻¹⁵ Ω m², and one quantum is 77.5 µS.", "structure_found_by": "It's a flat cut through the crystal. It keeps r²SCAN's bulk lattice along its plane, in the shortest repeat. PBEsol relaxed all its atoms, both as cut and from a shaken start with no symmetry. The shaken one ended no lower, to within 19 meV, so r²SCAN then relaxed the other. Longer repeats and other packings weren't searched, so it needn't be the lowest form, and a real film might reconstruct or break up. r²SCAN's relaxation has 0.1 eV of smearing, and k-points that span 40 Å or more. With those it also tried a start with parallel moments and one with mixed signs. No moment of 0.1 μB stayed that lowers the cell by 3 meV, so the final runs start with no spin.", "tests": "Our sums gave free electrons' exact conductance within 1% in one, two and three dimensions, but they can miscount at a node or a small gap, usually upwards, unless the mesh there is very fine. Several metals' bulk conductances are within about 1% of those that a second code, our DFT code, gave by another method, and CoSi's and CuAl2's within 3%. A finer mesh moved most tested bulks' by at most about 1%. In seven films, of Cu, Ru, Mo, NiAl, MoP, CoSi and NbAs, a cutoff of 600 eV, 5 Å more vacuum, denser k-points or a finer mesh for the bands moved r²SCAN's conductance by at most 1.1%, its excess energy by 0.4% and its work function by 0.03 eV (0.7%). ", "lab_check": "The conductance hasn't been checked against measurements. The work functions missed our check, on 24 clean faces of ten elements, in films of 1.5 nm or more, against Derry, Kern and Worth's recommended values (as arXiv:1902.07811 quotes them). On average r²SCAN's were 0.28 eV (5.9%) off, PBEsol's 0.20 eV (4.2%) and RPBE's 0.41 eV (8.7%), mostly too low, where our mark was 5%. Their changes between faces were 38 to 43% off, against a mark of 35%, though about 89% had the right sign.", "results": {"r²SCAN": {"ballistic_conductance_along": {"[010]": {"in_quanta_of_2e2_over_h_per_nm_of_width": 10.2, "per_area_of_the_cross_section_per_fOhm_m2": 0.163, "the_bulk's_per_fOhm_m2": 0.202, "over_the_bulk's": 0.804, "quanta_with_the_chemical_potential_shifted_by_eV": {"-0.2": 18.9, "-0.1": 13.6, "+0.1": 10.2, "+0.2": 11.0}, "conductivity_over_the_bulk's_if_all_states_had_one_lifetime": 0.727}, "[001]": {"in_quanta_of_2e2_over_h_per_nm_of_width": 10.0, "per_area_of_the_cross_section_per_fOhm_m2": 0.16, "the_bulk's_per_fOhm_m2": 0.202, "over_the_bulk's": 0.789, "quanta_with_the_chemical_potential_shifted_by_eV": {"-0.2": 19.2, "-0.1": 13.0, "+0.1": 9.72, "+0.2": 9.73}, "conductivity_over_the_bulk's_if_all_states_had_one_lifetime": 0.752}}, "density_of_states_at_the_chemical_potential_per_eV_and_atom_of_the_conductor": 0.122, "the_bulk's_density_of_states": 0.136, "work_function_eV": 4.53, "excess_energy_eV_per_atom": 0.057, "excess_energy_per_nominal_surface_J_m2": 1.53}, "PBEsol": {"lengths_scaled_by": 0.9981, "ballistic_conductance_along": {"[010]": {"in_quanta_of_2e2_over_h_per_nm_of_width": 10.5, "per_area_of_the_cross_section_per_fOhm_m2": 0.167, "the_bulk's_per_fOhm_m2": 0.209, "over_the_bulk's": 0.798, "quanta_with_the_chemical_potential_shifted_by_eV": {"-0.2": 19.6, "-0.1": 14.4, "+0.1": 10.5, "+0.2": 11.5}, "conductivity_over_the_bulk's_if_all_states_had_one_lifetime": 0.724}, "[001]": {"in_quanta_of_2e2_over_h_per_nm_of_width": 10.3, "per_area_of_the_cross_section_per_fOhm_m2": 0.163, "the_bulk's_per_fOhm_m2": 0.209, "over_the_bulk's": 0.782, "quanta_with_the_chemical_potential_shifted_by_eV": {"-0.2": 20.0, "-0.1": 13.8, "+0.1": 9.91, "+0.2": 10.1}, "conductivity_over_the_bulk's_if_all_states_had_one_lifetime": 0.745}}, "density_of_states_at_the_chemical_potential_per_eV_and_atom_of_the_conductor": 0.131, "the_bulk's_density_of_states": 0.149, "work_function_eV": 4.58, "excess_energy_eV_per_atom": 0.061, "excess_energy_per_nominal_surface_J_m2": 1.64}, "RPBE": {"lengths_scaled_by": 1.0133, "ballistic_conductance_along": {"[010]": {"in_quanta_of_2e2_over_h_per_nm_of_width": 11.3, "per_area_of_the_cross_section_per_fOhm_m2": 0.177, "the_bulk's_per_fOhm_m2": 0.232, "over_the_bulk's": 0.764, "quanta_with_the_chemical_potential_shifted_by_eV": {"-0.2": 20.7, "-0.1": 15.9, "+0.1": 10.8, "+0.2": 11.8}, "conductivity_over_the_bulk's_if_all_states_had_one_lifetime": 0.695}, "[001]": {"in_quanta_of_2e2_over_h_per_nm_of_width": 11.2, "per_area_of_the_cross_section_per_fOhm_m2": 0.175, "the_bulk's_per_fOhm_m2": 0.232, "over_the_bulk's": 0.754, "quanta_with_the_chemical_potential_shifted_by_eV": {"-0.2": 21.5, "-0.1": 15.7, "+0.1": 10.5, "+0.2": 10.6}, "conductivity_over_the_bulk's_if_all_states_had_one_lifetime": 0.722}}, "density_of_states_at_the_chemical_potential_per_eV_and_atom_of_the_conductor": 0.156, "the_bulk's_density_of_states": 0.185, "work_function_eV": 4.4, "excess_energy_eV_per_atom": 0.046, "excess_energy_per_nominal_surface_J_m2": 1.21}}, "agreement_on_the_conductance_per_area": {"[010]": {"range_across_methods_as_percent_of_their_mean": 9, "it_is": "below the bulk's in every method"}, "[001]": {"range_across_methods_as_percent_of_their_mean": 9, "it_is": "below the bulk's in every method"}}, "inside_the_film": {"about": "In r²SCAN. The shares of the conductance along [010] weigh each state by its projections on the atoms' spheres, which favour d orbitals.", "layers": 40, "spacings_of_the_top_layers_in_the_bulk_and_here_A": [[0.923, 0.731], [1.516, 1.616], [0.923, 0.858]], "percent_of_the_conductance_by_layer_from_the_top": [["AlPt", 4.8], ["AlPt", 5.0], ["AlPt", 2.9], ["AlPt", 3.3], ["AlPt", 2.4], ["AlPt", 2.2], ["AlPt", 2.1], ["AlPt", 2.0], ["AlPt", 1.9], ["AlPt", 1.9], ["AlPt", 2.0], ["AlPt", 2.0], ["AlPt", 2.0], ["AlPt", 2.1], ["AlPt", 2.2], ["AlPt", 2.1], ["AlPt", 2.3], ["AlPt", 2.3], ["AlPt", 2.3], ["AlPt", 2.3], ["AlPt", 2.3], ["AlPt", 2.3], ["AlPt", 2.3], ["AlPt", 2.3], ["AlPt", 2.1], ["AlPt", 2.2], ["AlPt", 2.1], ["AlPt", 2.0], ["AlPt", 2.0], ["AlPt", 2.0], ["AlPt", 1.9], ["AlPt", 1.9], ["AlPt", 2.0], ["AlPt", 2.1], ["AlPt", 2.2], ["AlPt", 2.4], ["AlPt", 3.3], ["AlPt", 2.9], ["AlPt", 5.0], ["AlPt", 4.8]], "surface_states": {"about": "States with over three quarters of their weight within 5 Å of the outermost atoms. We haven't tested which of them are topological.", "percent_of_the_conductance": 27, "percent_of_the_atoms_that_lie_there": 25}}, "structure_in_r²SCAN": {"repeat_A": [[4.8774, 0.0, 0.0], [0.0, 4.8774, 0.0]], "currents'_directions": {"[010]": [1.0, 0.0, 0.0], "[001]": [0.0, 1.0, 0.0]}, "atoms_A": [["Pt", 5.653, 5.637, 7.708], ["Al", 6.534, 8.011, 7.685], ["Al", 8.08, 5.665, 8.383], ["Pt", 4.089, 8.107, 8.472], ["Pt", 6.572, 4.116, 10.061], ["Al", 5.613, 6.578, 10.025], ["Al", 4.123, 4.116, 10.907], ["Pt", 8.063, 6.541, 10.896], ["Pt", 5.639, 5.643, 12.44], ["Al", 6.569, 8.071, 12.457], ["Al", 8.082, 5.635, 13.348], ["Pt", 4.125, 8.074, 13.338], ["Pt", 6.562, 4.123, 14.867], ["Al", 5.636, 6.561, 14.88], ["Al", 4.12, 4.118, 15.785], ["Pt", 8.075, 6.56, 15.782], ["Pt", 5.636, 5.632, 17.3], ["Al", 6.559, 8.073, 17.308], ["Al", 8.079, 5.636, 18.221], ["Pt", 4.122, 8.071, 18.22], ["Pt", 6.559, 4.122, 19.732], ["Al", 5.638, 6.558, 19.74], ["Al", 4.117, 4.118, 20.655], ["Pt", 8.074, 6.56, 20.655], ["Pt", 5.636, 5.633, 22.166], ["Al", 6.557, 8.076, 22.172], ["Al", 8.077, 5.636, 23.088], ["Pt", 4.121, 8.072, 23.09], ["Pt", 6.56, 4.121, 24.602], ["Al", 5.638, 6.557, 24.605], ["Al", 4.118, 4.118, 25.522], ["Pt", 8.073, 6.56, 25.525], ["Pt", 5.634, 5.634, 27.036], ["Al", 6.556, 8.075, 27.04], ["Al", 8.076, 5.637, 27.956], ["Pt", 4.121, 8.072, 27.96], ["Pt", 6.559, 4.121, 29.47], ["Al", 5.637, 6.557, 29.474], ["Al", 4.117, 4.118, 30.391], ["Pt", 8.072, 6.56, 30.395], ["Pt", 5.634, 5.633, 31.905], ["Al", 6.556, 8.076, 31.909], ["Al", 8.076, 5.637, 32.826], ["Pt", 4.12, 8.072, 32.83], ["Pt", 6.559, 4.122, 34.34], ["Al", 5.638, 6.557, 34.344], ["Al", 4.117, 4.118, 35.26], ["Pt", 8.073, 6.559, 35.264], ["Pt", 5.635, 5.633, 36.775], ["Al", 6.557, 8.075, 36.778], ["Al", 8.077, 5.637, 37.695], ["Pt", 4.121, 8.072, 37.698], ["Pt", 6.56, 4.121, 39.21], ["Al", 5.638, 6.557, 39.212], ["Al", 4.118, 4.118, 40.128], ["Pt", 8.074, 6.56, 40.134], ["Pt", 5.635, 5.634, 41.645], ["Al", 6.556, 8.076, 41.645], ["Al", 8.076, 5.636, 42.56], ["Pt", 4.121, 8.072, 42.568], ["Pt", 6.561, 4.122, 44.08], ["Al", 5.64, 6.557, 44.079], ["Al", 4.12, 4.121, 44.992], ["Pt", 8.075, 6.561, 45.0], ["Pt", 5.637, 5.633, 46.518], ["Al", 6.558, 8.075, 46.515], ["Al", 8.075, 5.633, 47.42], ["Pt", 4.123, 8.07, 47.433], ["Pt", 6.564, 4.12, 48.962], ["Al", 5.643, 6.559, 48.952], ["Al", 4.13, 4.122, 49.843], ["Pt", 8.077, 6.55, 49.86], ["Pt", 5.624, 5.653, 51.404], ["Al", 6.562, 8.077, 51.393], ["Al", 8.051, 5.615, 52.275], ["Pt", 4.133, 8.078, 52.239], ["Pt", 6.527, 4.087, 53.828], ["Al", 5.641, 6.529, 53.917], ["Al", 4.095, 4.182, 54.615], ["Pt", 8.091, 6.557, 54.592]]}, "run_times": ["r²SCAN relaxation of a bulk crystal, in VASP, 2 runs (8 atoms): 48 to 188 s each on 16 vCPUs (AMD EPYC).", "r²SCAN bands of a bulk crystal, in VASP (8 atoms): 1,477 s on 32 vCPUs (AMD EPYC).", "PBEsol relaxation of a bulk crystal, in VASP, 2 runs (8 atoms): 23 to 57 s each on 16 vCPUs (AMD EPYC, Intel Xeon).", "PBEsol bands of a bulk crystal, in VASP (8 atoms): 867 s on 32 vCPUs (Intel Xeon).", "RPBE relaxation of a bulk crystal, in VASP, 2 runs (8 atoms): 16 to 48 s each on 16 vCPUs (Intel Xeon).", "RPBE bands of a bulk crystal, in VASP (8 atoms): 452 s on 32 vCPUs (AMD EPYC).", "PBEsol relaxation of a film, in VASP, 2 runs (80 atoms): 18,266 to 18,723 s each on 32 vCPUs (AMD EPYC, Intel Xeon).", "r²SCAN relaxation of a film, in VASP (80 atoms): 10,218 s on 32 vCPUs (AMD EPYC).", "r²SCAN single point of a film, in VASP, 2 runs (80 atoms): 18,900 to 58,875 s each on 32 vCPUs (AMD EPYC, Intel Xeon).", "r²SCAN bands of a film, in VASP (80 atoms): 24,178 s on 32 vCPUs (AMD EPYC).", "r²SCAN single point of a bulk crystal, in VASP (8 atoms): 227 s on 16 vCPUs (AMD EPYC).", "PBEsol bands of a film, in VASP (80 atoms): 20,523 s on 32 vCPUs (AMD EPYC).", "PBEsol single point of a bulk crystal, in VASP (8 atoms): 63 s on 16 vCPUs (Intel Xeon).", "RPBE bands of a film, in VASP (80 atoms): 15,835 s on 32 vCPUs (Intel Xeon).", "RPBE single point of a bulk crystal, in VASP (8 atoms): 135 s on 16 vCPUs (Intel Xeon)."]}